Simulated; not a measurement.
{"formula": "BaPdZnSn2", "space_group": "I-4m2", "property": "relaxed structure and formation energy", "method": {"name": "r²SCAN", "program": "dft", "known_error": "On alloys and other crystals with few anions or none in our tests, it missed measured formation enthalpies by 0.05 eV per atom and volumes by 1.5% on average. Its competing phases and elements may have used any of our builds. Put on one zero, their energies agreed within 0.13 meV per atom in nine of ten, but about one magnetic run in fifty ended in another state."}, "notes": ["A learned potential took the relaxation's first steps, and DFT finished it. No distortion of lower symmetry was looked for, except any that an order of spins or orbitals brings, so the crystal may be unstable against one.", "The values with spin–orbit coupling rest on a further run, with no atom moved. All the others leave it out.", "The hull is built from a list of measured and predicted phases of these elements, in the same method. Most of those were relaxed by a learned potential and then loosely by DFT, which in a few left the potential's cell as it was.", "In our tests the cohesive energies of 22 transition metals missed by 0.4 eV per atom on average, and a compound carries its elements' errors in proportion.", "The states at the Fermi level are averaged over about 0.1 eV.", "Our list of phases has no other structure of this formula, so none was compared.", "r²SCAN puts grey tin, the reference for Sn, about 0.1 eV per atom too far below white tin, the metal (against the real difference in Mehl et al., arXiv:2010.07168). So a metal's formation energy can be about 0.1 eV too high for each Sn atom, as our fit to measured intermetallics also finds, with a wide scatter. That changes its energy above the hull only where elemental Sn is a competing phase."], "structure": {"cell": {"a": 4.713, "c": 11.395}, "sites": [["Ba", "2a", 0, 0, 0], ["Pd", "2c", 0, 0.5, 0.25], ["Zn", "2d", 0, 0.5, 0.75], ["Sn", "4e", 0, 0, 0.3684]], "relaxed_in": "r²SCAN", "before_relaxation": {"source": "a calculated one from the Alexandria database", "space_group": "I-4m2", "cell": {"a": 4.767, "c": 11.398}, "sites": [["Ba", "2a", 0, 0, 0], ["Pd", "2c", 0, 0.5, 0.25], ["Zn", "2d", 0, 0.5, 0.75], ["Sn", "4e", 0, 0, 0.3682]]}}, "values": {"formation_energy_eV_per_atom": -0.588, "energy_above_hull_meV_per_atom": 67, "cohesive_energy_eV_per_atom": 3.41, "band_gap_eV": 0.0, "states_at_fermi_level_per_eV_per_atom": 0.37, "unenhanced_sommerfeld_coefficient_mJ_per_K2_per_mol_of_atoms": 0.87, "density_g_per_cm3": 7.17, "volume_Å3_per_atom": 25.31, "magnetic_order": "none", "formation_energy_with_spin_orbit_eV_per_atom": -0.587, "band_gap_with_spin_orbit_eV": 0.0, "states_at_fermi_level_with_spin_orbit_per_eV_per_atom": 0.37, "dimensions_of_bonding": 3, "is_polar": false, "nearest_neighbours_Å": {"Pd–Sn": 2.72, "Zn–Sn": 2.72, "Ba–Sn": 3.65}, "neighbours": {"Ba": "8 Sn at 3.65 Å, 4 Pd at 3.70 Å and 4 Zn at 3.70 Å [2 more Sn at 4.20 Å]", "Pd": "4 Sn at 2.72 Å, 4 Zn at 3.33 Å and 4 Ba at 3.70 Å", "Zn": "4 Sn at 2.72 Å, 4 Pd at 3.33 Å and 4 Ba at 3.70 Å", "Sn": "2 Pd at 2.72 Å, 2 Zn at 2.72 Å, 1 Sn at 3.00 Å and 4 Ba at 3.65 Å [1 more Ba at 4.20 Å]"}, "lowest_mixture_of_other_formulas": [{"formula": "BaSn2", "space_group": "P-3m1", "share_of_atoms": 0.6, "formation_energy_eV_per_atom": -0.696, "structure_is_from": "the Materials Project"}, {"formula": "PdZn", "space_group": "P4/mmm", "share_of_atoms": 0.4, "formation_energy_eV_per_atom": -0.596, "structure_is_from": "the Materials Project"}], "energy_above_that_mixture_meV_per_atom": 67}, "notes_on_the_results": {"notes": ["The formation energy is relative to bcc Ba, fcc Pd (ferromagnetic in r²SCAN, unlike the real metal; the moments lower that metal by about 10 meV per Pd atom), hcp Zn and grey Sn.", "No lower state came from starting with parallel or opposed spins."]}, "run_times": {"relaxation_and_ground_state": ["The learned potential PET-MAD, first guess at the structure, which DFT may not use (5 atoms): 11 s on 4 vCPUs (AMD EPYC).", "r²SCAN single point, 9 runs: from 9 s (5 atoms, 256 k-points, light settings) to 28 s (10 atoms, 128 k-points, spin-polarised, light settings) on 4 vCPUs (Intel Xeon), summing to 2.4 min.", "r²SCAN single point (10 atoms, 128 k-points, spin-polarised, light settings): 7 s on 16 vCPUs (AMD EPYC).", "r²SCAN relaxation (5 atoms, 288 k-points, 4 steps): 20 s on 4 vCPUs (Intel Xeon).", "r²SCAN single point with band energies (5 atoms, 400 k-points, bands at 153 k-points): 36 s on 4 vCPUs (Intel Xeon).", "r²SCAN single point with density of states (5 atoms, 147 k-points, 1,176-point k-mesh for the density of states): 22 s on 4 vCPUs (Intel Xeon).", "r²SCAN+SOC single point with density of states (5 atoms, 147 k-points, 1,176-point k-mesh for the density of states): 27 s on 16 vCPUs (Intel Xeon).", "Together these used 24 vCPU-minutes."]}}